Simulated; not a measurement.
{"formula": "NiPdZn6", "space_group": "P4/mmm", "property": "optical response and colour of a metal", "method": {"name": "r²SCAN", "program": "dft", "known_error": "In our tests on 21 metals, its reflectance near 633 nm missed the measured one by 4 percentage points in the median, but by 19 to 28 in copper, TiN and AuAl₂, and in an earlier test by 38 in VN."}, "notes": ["The spectrum is that of independent particles, without local fields or spin–orbit coupling. The free electrons' damping isn't calculated, but taken as 0.1 eV. The transitions between bands are smeared by 0.1 eV, and their lifetimes, which would smooth peaks and dips, are left out.", "A reflectance is a flat surface's at normal incidence, and the colour is that of its mirror reflection in daylight. They and ε are means over polarisations. The film is free-standing and has that mean ε, and the sunlight is AM1.5G. The sphere is far smaller than the wavelength, and a value for a range is a mean over photon energy. The dip is the lowest clear local minimum from 390 to 750 nm, and its place is only rough.", "The lowest plasmon is taken as the first energy at which ε₁ rises through zero with an ε₂ under 2, or under 5 if that zero is sharp. The strongest peak of energy loss can lie far higher. Over 8 eV ε₁ often grazes zero, so the plasmon can be many eV wide, and another zero could have counted. Its energy hasn't been tested against measurement."], "structure": {"cell": {"a": 3.761, "c": 7.478}, "sites": [["Ni", "1a", 0, 0, 0], ["Pd", "1b", 0, 0, 0.5], ["Zn", "1c", 0.5, 0.5, 0], ["Zn", "1d", 0.5, 0.5, 0.5], ["Zn", "4i", 0, 0.5, 0.2392]], "relaxed_in": "r²SCAN", "starting_structure": "a calculated one from the Alexandria database"}, "values": {"unscreened_plasma_energy_of_free_electrons_eV": 8.28, "least_unscreened_plasma_energy_over_polarisations_eV": 8.19, "polarisation_of_plasmon_and_onset": "none, as they are those of the mean ε", "lowest_plasmon_eV": 13.59, "interband_onset_eV": null, "reflectance_percent": {"450 nm": 58, "550 nm": 52, "633 nm": 49, "650 nm": 50}, "permittivity_at_633_nm": {"ε1": -2.4, "ε2": 11}, "dip_in_reflectance": {"wavelength_nm": 630, "reflectance_percent": 49}, "interband_ε2": {"0.5 eV": 37, "0.75 eV": 18, "1 eV": 5.5, "1.25 eV": 3.1, "1.5 eV": 3.1, "2 eV": 11, "3 eV": 12, "5 eV": 7.4}, "plasmonic_quality_−ε1/ε2_at_633_nm": 0.22, "colour_CIELAB": {"L*": 78, "a*": -1, "b*": -5, "C*": 5}, "sunlight_absorbed_by_an_opaque_piece_percent": 27, "daylight_through_a_10_nm_film_percent": 29, "width_of_hyperbolic_range_eV": 0.0, "absorption_of_a_small_sphere_in_water_um2_per_um3": {"400 to 700 nm": 20, "700 to 1350 nm": 3.6}, "mean_interband_ε2_from_800_to_2500_nm": 11}, "ground_state": {"method": "r²SCAN", "program": "dft", "energy_above_hull_meV_per_atom": 35, "magnetic_order": "none"}, "notes_on_the_results": {"notes": ["The free electrons' plasma energy is 8.28 eV (8.3 across c and 8.2 along c). With the transitions between bands, the lowest plasmon lies at 13.59 eV, where the mean ε₁ rises through zero and ε₂, with the free electrons' part, is 1.2.", "Up to 8 eV, the mean ε₂ of the transitions between bands has local peaks of 16 at 2.4 eV and 11 at 4.2 eV. It is already over 1 at 0.3 eV, the lowest energy that is looked at, so no onset is given. A clear window, in which it stays under 1 just above the plasmon, is looked for only where the plasmon lies under 5 eV.", "Between 0.5 and 5 eV, a small sphere of it in water absorbs with its most prominent peak at 1.82 eV, where its cross-section for each volume is 24 μm² per μm³ and ε is −6.0 + 7.4i for the polarisation that absorbs most. By 5 eV that cross-section has risen further, to 70. The sphere's plasmon needs ε₁ near −3.5 and a small ε₂."]}, "run_times": {"this_property": ["r²SCAN single point with independent-particle optics (8 atoms, 512 k-points, 100 bands, k·p interpolation between the k-points): 71 s on 4 vCPUs (AMD EPYC)."]}}